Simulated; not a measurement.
{"molecule": "ReO3F", "what": "The cross section and rate for the ionisation of fluorotrioxorhenium by electrons, with its polarisability, in the gas", "formula": "FO3Re", "about": "Each species is calculated as one molecule in vacuum, in its lowest form found. Molecules are chosen to fill series, and some have never been made.", "series": ["The ions of MO3F, in the gas", "The ions of ReO3X, in the gas", "The ions of ReOₙF, in the gas"], "method": {"structure": "The lowest form found of the neutral, a singlet, from starts that the learned potential OrbMol-v2 proposed. It was relaxed in ωB97X-D3(BJ), in PySCF.", "cross_section": "The binary-encounter-Bethe (BEB) model of Kim and Rudd (Phys. Rev. A 50, 3954), a formula with no fitted constant, on the binding and kinetic energies of Hartree–Fock orbitals from PySCF 2.15.1. Those are in def2-TZVP. The level with the largest share (64%) of the orbital that ωB97X-D3(BJ)'s ion lacks is moved to ωB97M-V's vertical ionisation energy, as is any that lies above that, and the others keep Hartree–Fock's energies, which are often too deep. The rates depend strongly on those levels, so they're rougher than the peak. It's the total over all the ions that a collision gives, but leaves out excitation followed by autoionisation. Orbitals of like energies are listed together. Atoms beyond Ne have that basis uncontracted, and SBKJC core potentials, after Huo and Kim (Chem. Phys. Lett. 319, 576). Ionisation from those cores is left out.", "on_G₀W₀'s_levels": "The same sum, on ωB97X-D3(BJ)'s orbitals in that basis, with their binding energies from PySCF's G₀W₀ (density-fitted, by analytic continuation), and with no level moved. Each estimates a band of the photoelectron spectrum, without spin–orbit coupling, though beyond about 20 eV a real band often breaks up into satellites. Levels that DFT puts deeper than 40 eV only keep DFT's energies, and are marked so. A level's make-up is Löwdin's, in the free atoms' orbitals.", "dipole_and_polarisability": "ωB97M-V without its VV10 term, in PySCF, with all electrons in x2c-TZVPPall and diffuse functions. The polarisability is the electronic part alone, from the dipole in small static fields."}, "checks_against_measurements": ["On 1 measured peak cross section of a transition metal's compound, BEB on Hartree–Fock's levels is off by 0.30 Å² (2.0%), but that is too few to judge. BEB on G₀W₀'s levels is off by 9.7%.", "The rates, and the cross sections away from the peak, aren't checked.", "On 23 measured first photoelectron bands of transition metals' compounds (mostly closed shells), G₀W₀ is off by a mean of 0.25 eV (2.6%) and at most 0.7 eV, which passes the limit of 5% that was set beforehand. Their deeper levels aren't checked.", "On 16 measured polarisabilities (of hydrides, halides, three metallocenes and OsO4), ωB97M-V is off by a mean of 0.31 Å³ (3.6%), which passes the limit of 6% that was set beforehand, as do its trends. It had no case like this one, so this counts as unchecked."], "doubts": ["Some of these results are doubtful; see the notes after them."], "vertical_ionisation_energy_eV": {"ωB97M-V": 12.61, "PBE0-D3(BJ)": 12.46, "r²SCAN-D4": 12.27, "B2GP-PLYP-D3(BJ)": 13.02, "CCSD(T)": 12.65}, "Hartree–Fock_orbitals_[binding_eV,kinetic_eV,electrons]": [[14.5, 64.3, 2, "moved to the ionisation energy"], [14.6, 62.1, 4], [15.1, 59.9, 2], [17.2, 67.0, 4], [17.6, 62.6, 2], [19.2, 56.7, 4], [20.3, 73.2, 4], [21.1, 77.3, 2], [36.2, 81.4, 6], [44.4, 106.1, 2], [65.2, 53.3, 6], [107.8, 39.9, 2], [562.1, 794.7, 6], [717.4, 1013.4, 2]], "BEB_cross_section_Å²": {"15 eV": 0.144, "20 eV": 1.12, "30 eV": 3.62, "50 eV": 6.29, "70 eV": 7.38, "100 eV": 7.87, "200 eV": 7.14, "500 eV": 4.66, "1000 eV": 2.95}, "its_peak": {"eV": 109, "Å²": 7.89}, "BEB_rate_coefficient_for_Maxwellian_electrons_m³_per_s": {"kT = 2 eV": {"value": 2.9e-17, "with_the_methods'_highest_and_lowest_ionisation_energies": [2.6e-17, 3.2e-17]}, "kT = 3 eV": {"value": 4.2e-16, "with_the_methods'_highest_and_lowest_ionisation_energies": [3.9e-16, 4.4e-16]}, "kT = 5 eV": {"value": 4.4e-15, "with_the_methods'_highest_and_lowest_ionisation_energies": [4.3e-15, 4.6e-15]}, "kT = 10 eV": {"value": 3.4e-14, "with_the_methods'_highest_and_lowest_ionisation_energies": [3.4e-14, 3.5e-14]}}, "on_G₀W₀'s_levels": {"G₀W₀_levels_[binding_eV,kinetic_eV,electrons,make-up]": [[12.6, 66.9, 2, "99% O 2p"], [13.0, 65.2, 4, "96% O 2p"], [13.6, 63.8, 2, "90% O 2p"], [15.0, 74.8, 4, "45% O 2p, 40% F 2p"], [15.4, 64.5, 2, "67% O 2p"], [16.6, 58.1, 4, "55% O 2p, 34% Re 5d"], [17.5, 65.5, 4, "51% F 2p, 30% Re 5d"], [18.4, 76.7, 2, "67% F 2p, 20% Re 5d"], [30.2, 82.7, 6, "80% O 2s"], [38.0, 107.2, 2, "91% F 2s"], [57.9, 53.3, 6, "96% Re 5p", "DFT's"], [96.0, 40.4, 2, "96% Re 5s", "DFT's"], [525.1, 793.9, 6, "100% O 1s", "DFT's"], [675.5, 1012.9, 2, "100% F 1s", "DFT's"]], "BEB_cross_section_Å²": {"15 eV": 0.357, "20 eV": 2.0, "30 eV": 4.93, "50 eV": 7.96, "70 eV": 9.11, "100 eV": 9.54, "200 eV": 8.46, "500 eV": 5.44, "1000 eV": 3.42}, "its_peak": {"eV": 102, "Å²": 9.54}, "BEB_rate_coefficient_for_Maxwellian_electrons_m³_per_s": {"kT = 2 eV": 5.6e-17, "kT = 3 eV": 7.4e-16, "kT = 5 eV": 6.9e-15, "kT = 10 eV": 4.7e-14}, "agreement": "Its first level, at 12.63 eV, is within 1% of ωB97M-V's vertical ionisation energy. Its peak is 21% above that on Hartree–Fock's levels, and its rate at kT = 3 eV is 76% above theirs."}, "in_ωB97M-V": {"dipole_moment_D": 1.06, "mean_polarisability_Å³": 6.66}, "atoms_in_ωB97X-D3(BJ)_Å": "Re 0.000 0.000 0.000; O 1.234 -0.913 -0.692; O 0.508 1.600 0.136; O -0.340 -0.603 1.536; F -1.509 -0.090 -1.054", "notes_on_the_results": {"doubts": ["In the reference determinant of B2GP-PLYP-D3(BJ), ReO3F⁺ at the neutral's structure is a mixture of spins (⟨S²⟩ is 0.98, against 0.75 for a pure doublet), which makes B2GP-PLYP-D3(BJ) less sure."]}, "run_times": ["ωB97X-D3(BJ) relaxations of a neutral species, with its vibrations, and its single points in four functionals and with spin–orbit coupling, and its ions at that structure, its Hartree–Fock orbitals and its dipole in small fields, in PySCF (5 atoms): 456 s on 4 vCPUs (AMD EPYC).", "ωB97X-D3(BJ) single points of a neutral and its cation, with the neutral's Hartree–Fock orbitals and G0W0 levels, in PySCF (5 atoms): 38 s on 4 vCPUs (AMD EPYC)."]}